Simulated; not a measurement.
{"material": "amorphous B₇₅N₂₅ at 3.126 g/cm³", "family": "covalent amorphous films", "design": {"base": "B", "second": "N", "second_percent": 25, "third": null, "third_percent": 0, "fourth": null, "fourth_percent": 0, "packing": 105}, "nominal_atomic_percent": {"B": 75.0, "N": 25.0}, "method": "Learned potentials (NEPs) cooled 6 melts of about 100 atoms (starting temperature 4100 to 4700 K) at 8.9 to 150 K/ps, at the design's density. Of several coolings of each, the amorphous one of lowest energy was annealed by the learned potential PET-MAD. The amorphous ones were 6 from NEP89. r²SCAN+rVV10 then relaxed each glass's atoms at 0 K. Springs hindered gas molecules from forming while it was hot, and where there is Si they also hinder any O from bonding to C or H. The density is an input. So fast a quench leaves far more dangling bonds than a real film has, and the composition may really crystallise or unmix. VASP then calculated the cells in r²SCAN+rVV10 at one k-point, without spin. A cell counts as relaxed if no force is over 0.15 eV/Å. A learned potential proposes how the ions follow a strain or a field, and directions in which it slides are pinned. That can leave one cell's modulus a fifth too high. The moduli are Voigt's averages, an upper bound. Neighbours are counted within 0.4 Å of the sum of their covalent radii but not across four-membered rings, and their means are over the atoms other than hydrogen. The mean bond length averages each kind of bond's median, and leaves out bonds to hydrogen. The formation energy is from the elements' crystals and molecules, whose runs had their own cutoff and k-meshes, with no correction. The electrons' responses are plain r²SCAN's. The spectrum is of independent electrons on a finer mesh, with the empty bands raised by HSE06's shift. The index is at 633 nm, from ε∞ in a finite field, with that spectrum's dispersion. A defect's absorption can pull a cell's index below √ε∞.", "check_against_measurements": {"summary": "Against measurements on deposited films, at their measured densities, this method's mean error, and its root-mean-square error in a change, were: Young's modulus 15% high and 31% (9 cases, and 4 with no value); index 31% high and 76% (10 cases, and 7 with no value); dielectric constant κ 4% low and 23% (13 cases, and 1 with no value). Over amorphous materials of all sorts, they were 1% high and 2% for 50 bond lengths, and 1% high and 13% for 53 coordination numbers. The index did no better than predicting no change. No formation energy or thermal conductivity was compared.", "properties": {"Young's modulus": {"bar": "missed, with an error in a change of 31%, against a bar of 22% and 143% for predicting no change", "least_change_taken_as_resolved": "37%"}, "dielectric constant κ": {"bar": "missed, with an error in a change of 23%, against a bar of 15% and 40% for predicting no change", "least_change_taken_as_resolved": "27%"}, "mean bond length": {"bar": "missed, with an error in a change of 2.7% among films, against a bar of 2% and 22% for predicting no change", "least_change_taken_as_resolved": "4%"}, "mean coordination number": {"bar": "missed, with an error in a change of 13% (15% among films), against a bar of 10% and 69% for predicting no change", "least_change_taken_as_resolved": "17%"}}, "failed": {"refractive index": "an error in a change of 76%, against a bar of 3.5% and 18% for predicting no change"}}, "caution": "Some of these results are doubtful; see the notes after them.", "density_g_per_cm3": {"mean": 3.126, "standard_error": 0.0, "cells": 5}, "youngs_modulus_gpa": {"mean": 614.709, "standard_error": 15.733, "cells": 5}, "mean_coordination": {"mean": 4.988, "standard_error": 0.01, "cells": 5}, "mean_bond_length_angstrom": {"mean": 1.666, "standard_error": 0.004, "cells": 5}, "formation_energy_ev_per_atom": {"mean": -0.235, "standard_error": 0.022, "cells": 5}, "pressure_gpa": {"mean": 24.354, "standard_error": 1.86, "cells": 5}, "reuss_lower_bound_on_youngs_modulus_gpa": 600.827, "neighbours": {"B": {"B": {"number": 3.995, "median_distance_angstrom": 1.755}, "N": {"number": 1.328, "median_distance_angstrom": 1.532}}, "N": {"B": {"number": 3.984, "median_distance_angstrom": 1.532}}}, "notes_on_the_results": {"remarks": ["Cell 1 gave no relaxation. The relaxation stalled.", "Cell 2 gave no response to a field. Its ε∞ was very uneven or far too large, as a level in the gap can make it, and is left out.", "Cell 3 gave no response to a field. Its ε∞ was very uneven or far too large, as a level in the gap can make it, and is left out.", "Cell 4's response to a field is kept, but is doubtful. Its gap in r²SCAN is under 0.25 eV on the spectrum's finer mesh, and defect levels often inflate such a cell's ε∞, which here is 14.5.", "HSE06's highest filled and lowest empty levels at Γ, which may be a defect's, lie 0.90, 1.09, 0.93 eV apart in the cells. It puts the six levels on each side of the gap 0.62 eV further apart, on average, than r²SCAN does."]}, "run_times": ["melt and quenches on learned NEPs in LAMMPS, and an anneal on PET-MAD-S 1.6, 6 runs (100 atoms): 7,734 to 8,811 s each on 4 vCPUs (AMD EPYC).", "r²SCAN+rVV10 relaxation in VASP, 6 runs (100 atoms): 366 to 1,124 s each on 16 vCPUs (AMD EPYC, Intel Xeon).", "r²SCAN response to a field in VASP, 3 runs (100 atoms): 673 to 2,866 s each on 16 vCPUs (AMD EPYC).", "a step, with no result: 1,970 s on 16 vCPUs (Intel Xeon).", "r²SCAN+rVV10 force constants in VASP, 3 runs (100 atoms): 279 to 339 s each on 16 vCPUs (Intel Xeon).", "r²SCAN+rVV10 elastic constants in VASP, 5 runs (100 atoms): 604 to 1,327 s each on 16 vCPUs (AMD EPYC).", "HSE06 levels in VASP, 3 runs (100 atoms): 51 to 99 s each on 16 vCPUs (AMD EPYC).", "r²SCAN optical spectrum in VASP, 3 runs (100 atoms): 130 to 343 s each on 16 vCPUs (AMD EPYC, Intel Xeon)."]}